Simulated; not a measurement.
{"formula": "KLiPbS2", "space_group": "C2/m", "property": "Bader charges", "method": {"name": "r²SCAN+rVV10, with Bader's analysis of the density", "program": "our DFT code", "known_error": "In our tests on over 100 crystals, our DFT code's and VASP's mean charges of an element differed by 0.01 e in the median, and by about 0.3 e at most, in perchlorates, where our DFT code's match a calculation with all the electrons."}, "notes": ["Sites are numbered by element in the order of the structure's list, and are given only where an element's atoms differ by 0.05 e or more.", "A Bader charge is not an oxidation state: in a salt it's usually smaller, and in an alloy it also counts how the atoms share the space.", "Our own script averages the atoms' charges, and gives any maximum of the density on a bond between two like atoms of a non-metal or metalloid to those atoms.", "The values leave out spin–orbit coupling.", "The remaining notes are on the crystal's structure and ground state.", "The gap in r²SCAN+rVV10 is typically 20 to 30% too narrow, by our tests.", "With spin–orbit coupling a gap in r²SCAN+rVV10 is usually too narrow, so it needn't be nearer the real one than the gap without."], "values": {"mean_charges_e": {"K": 0.81, "Li": 0.87, "Pb": 0.89, "S": -1.28}, "charges_of_unlike_sites_e": {"S1": -1.2, "S2": -1.37}, "mean_basin_volumes_Å3": {"K": 21.8, "Li": 3.4, "Pb": 32.8, "S": 36.0}}, "structure": {"cell": {"a": 14.752, "b": 4.152, "c": 8.552, "beta": 96.7}, "sites": [["K", "4i", 0.189, 0, 0.3005], ["Li", "4i", 0.1928, 0, 0.923], ["Pb", "4i", 0.4593, 0, 0.2563], ["S", "4i", 0.1415, 0, 0.6429], ["S", "4i", 0.3608, 0, 0.9778]], "relaxed_in": "r²SCAN+rVV10", "starting_structure": "a calculated one from the Alexandria database"}, "ground_state": {"method": "r²SCAN+rVV10", "program": "our DFT code", "energy_above_hull_meV_per_atom": 41, "magnetic_order": "none"}, "run_times": {"this_property": ["Our DFT code, r²SCAN+rVV10 single point with Bader charges (10 atoms, 162 k-points): 11 s on 16 vCPUs (Intel Xeon)."]}}